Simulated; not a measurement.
{"formula": "CuBF4", "space_group": "P2_1/c", "property": "refractive index and optical absorption", "method": {"name": "r²SCAN by independent particles, moved to HSE06's gap, without excitons, local fields, phonons or spin–orbit coupling", "program": "dft", "known_error": "In our tests on 54 crystals with direct gaps over 1.2 eV, it missed the refractive index measured below the gap by 3% on average, while Abbe numbers were about a quarter too high, and absorption near the edge was often only half the measured."}, "notes": ["Local fields, which are strong in a molecule or a molecular ion, would lower the index most along its bonds, and can halve the birefringence.", "The onsets share the error of HSE06's gap. In our tests on 80 compounds of Cu or Ag, HSE06 missed the measured gap by 0.35 eV on average, and was usually too narrow.", "The remaining notes are on the crystal's structure and ground state.", "r²SCAN puts Cu's and Ag's filled d levels too high, so such a compound's gap is typically 1 to 2 eV too narrow, and can close."], "structure": {"cell": {"a": 4.737, "b": 9.16, "c": 7.299, "beta": 115.96}, "sites": [["Cu", "4e", 0.0208, 0.0301, 0.1761], ["B", "4e", 0.3198, 0.1755, 0.6499], ["F", "4e", 0.0534, 0.1483, 0.4729], ["F", "4e", 0.3044, 0.0986, 0.8166], ["F", "4e", 0.3365, 0.1727, 0.1971], ["F", "4e", 0.4085, 0.6364, 0.8626]], "relaxed_in": "r²SCAN", "starting_structure": "a calculated one from the Alexandria database"}, "values": {"refractive_index_at_long_wavelengths": 1.5, "electronic_permittivity": 2.25, "refractive_index_at_589_nm": 1.53, "refractive_index_at_589_nm_by_polarisation": {"nearly perpendicular to the bc plane": 1.46, "along b": 1.47, "at 7° from c": 1.64}, "birefringence_at_long_wavelengths": 0.136, "birefringence_at_589_nm": 0.18, "abbe_number": 21, "onset_of_direct_absorption_at_1_per_μm_eV": 3.49, "onset_above_band_gap_eV": 0.11, "onset_of_direct_absorption_at_10_per_μm_eV": 3.96, "direct_absorption_at_589_nm_per_μm": 0, "efficiency_of_an_ideal_solar_cell_0.5_μm_thick_by_direct_absorption_percent": 1.2}, "ground_state": {"method": "r²SCAN", "program": "dft", "energy_above_hull_meV_per_atom": 70, "magnetic_order": "none"}, "notes_on_the_results": {"notes": ["Every transition is moved up by 1.68 eV, which makes the least direct gap 3.45 eV, as in HSE06. The band gap in HSE06 is 3.39 eV, and without phonons nothing is absorbed between the two.", "The transition across r²SCAN's least direct gap, at Γ, is weak: its Kane energy 2|p|²/m is 0.07 eV, as a mean over polarisations. That is summed over the 2 transitions within about 0.03 eV of the lowest. No transition at that point up to 3.0 eV higher has a mean Kane energy of 1 eV.", "Some polarisation reaches 1 per μm at 3.46 eV, and at 4.14 eV all of them do, a spread of 0.68 eV. The first polarisation lies at 4° from c and the last nearly perpendicular to the bc plane, 87° apart.", "Up to 10 eV, the mean ε₂, smoothed by 0.1 eV, has peaks of 1.5 at 4.3 eV, 0.72 at 7.3 eV, 1.2 at 8.4 eV and 1.2 at 9.1 eV."]}, "run_times": {"this_property": ["HSE06 single point with band energies (24 atoms, 40 k-points, bands at 4 k-points): 30 s on 16 vCPUs (AMD EPYC).", "r²SCAN single point with independent-particle optics (24 atoms, 63 k-points, 165 bands, k·p interpolation between the k-points): 76 s on 4 vCPUs (AMD EPYC).", "r²SCAN single point with independent-particle optics (24 atoms, 63 k-points, 1 k-point for the optics, 33 empty bands): 25 s on 4 vCPUs (AMD EPYC).", "Together these used 15 vCPU-minutes."]}}